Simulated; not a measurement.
{"formula": "Sr2Ga3Si", "space_group": "P-6m2", "property": "orbital make-up of the electronic states", "method": {"name": "r²SCAN, with Löwdin's projections of the states", "program": "our DFT code", "known_error": "In our tests on 61 crystals, our DFT code and VASP agreed within 0.05 eV on a centre and 1 point on a share nine times in ten, but another choice of orbitals often changes a share by 10 to 60% of itself, and typically moves a centre by 0.1 eV, or by 0.3 for an early metal's d and 0.7 for a metal's p."}, "notes": ["Our DFT code projects the states on free atoms' orbitals, made orthogonal by Löwdin's method, and our own script averages over energy, so counts and shares are approximate.", "A shell's centre is the mean energy of the middle 80% of its filled states, over all its element's atoms, and its marks are the means around their 10% and 90% points. Its count includes its share of the bonds, so a formally empty shell has one too.", "Energies are from the Fermi level, and states are counted down to −17 eV. A shell may have gaps between its marks, so its centre is a mean and needn't be a level. Weight in a distant band can pull a mark far out, and the centre too.", "Densities of states are of both spins, and are converged to about 5%, except beside narrow peaks and in dips. Those at the Fermi level are averaged over about 0.1 eV, so beside a steep edge they take in its tail.", "The rest of the states lies in shells that aren't named, such as most elements' outer s, or in no orbital, as between the atoms. Most metals' empty p shells aren't projected on, so their neighbours' counts and shares take in part of that weight.", "The empty d shell of Sr is projected on for the shares, and not for the counts.", "The d shell of Sr is wide enough to take in part of the neighbours' states, so its weight at the Fermi level can be too high."], "values": {"filled_shells": {"Ga 4s": {"electrons_per_atom": 1.1, "centre_eV": -6.95, "lower_mark_eV": -9.5, "upper_mark_eV": -3.3}, "Ga 4p": {"electrons_per_atom": 2.6, "centre_eV": -2.56, "lower_mark_eV": -7.2, "upper_mark_eV": -0.5}, "Si 3p": {"electrons_per_atom": 3.3, "centre_eV": -3.1, "lower_mark_eV": -6.9, "upper_mark_eV": -1.4}}, "states_at_the_fermi_level_per_eV_per_atom": 0.36, "mean_states_per_eV_per_atom_in_ranges_from_the_fermi_level": {"−1.5 to 0 eV": 0.41, "−0.3 to 0 eV": 0.3, "0 to 0.3 eV": 0.39, "0 to 1.5 eV": 0.36}, "shares_at_the_fermi_level_percent": {"Sr 4d": 41, "Ga 4p": 40, "Si 3p": 9, "Ga 4s": 4, "the rest": 6}, "states_at_the_fermi_level_per_eV_per_atom_of_its_element": {"Sr 4d": 0.45, "Ga 4s": 0.031, "Ga 4p": 0.29, "Si 3p": 0.19}}, "structure": {"cell": {"a": 4.247, "c": 9.52}, "sites": [["Sr", "2g", 0, 0, 0.2458], ["Ga", "1c", "1/3", "2/3", 0], ["Ga", "1d", "1/3", "2/3", 0.5], ["Ga", "1e", "2/3", "1/3", 0], ["Si", "1f", "2/3", "1/3", 0.5]], "relaxed_in": "r²SCAN", "starting_structure": "a calculated one, made by putting other elements into a structure from the Materials Project or the Crystallography Open Database and relaxing it with the learned potential PET-OMat"}, "ground_state": {"method": "r²SCAN", "program": "our DFT code", "energy_above_hull_meV_per_atom": 33, "magnetic_order": "none"}, "notes_on_the_results": {"notes": ["Within 1.5 eV of the Fermi level the density of states, per eV and atom and averaged over about 0.1 eV, is highest (0.52) at −1.05 eV. Within 1.5 eV of the Fermi level it is lowest (0.28) at −0.20 eV.", "The remaining notes are on the crystal's structure and ground state.", "The crystal lies 33 meV per atom above another structure of this formula, one from OQMD in space group Fmmm."]}, "run_times": {"this_property": ["Our DFT code, r²SCAN single point with density of states, 2 runs (6 atoms, 400 k-points, 2,268-point k-mesh for the density of states): 40 to 60 s each on 4 vCPUs.", "Of these, the runs added for the analysis of the shells (methods run: r²SCAN) used 4.0 vCPU-minutes.", "Of these, the runs added for the analysis of the Fermi level (methods run: r²SCAN) used 2.7 vCPU-minutes.", "A calculation may also rest on runs that weren't added for it."]}}